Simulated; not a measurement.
{"formula": "CsK3In2Cl6", "space_group": "C2/m", "property": "refractive index and optical absorption", "method": {"name": "r²SCAN+rVV10 by independent particles, moved to HSE06's gap, without excitons, local fields, phonons or spin–orbit coupling", "program": "dft", "known_error": "In our tests on 54 crystals with direct gaps over 1.2 eV, it missed the refractive index measured below the gap by 3% on average, while Abbe numbers were about a quarter too high, and absorption near the edge was often only half the measured."}, "notes": ["The onsets rest on HSE06's gap, which is too narrow in such halides, and leave out excitons, which lower a real edge and so take back part of that error. In our tests on five, that gap lay from 1.5 eV under the measured edge of absorption to 0.3 above it.", "Coordinates of k are in the reciprocal axes of the conventional cell.", "The remaining notes are on the crystal's structure and ground state.", "The gap of a halide in r²SCAN+rVV10 is typically 25 to 35% too narrow, by our tests."], "values": {"refractive_index_at_long_wavelengths": 1.77, "electronic_permittivity": 3.13, "refractive_index_at_589_nm": 1.82, "birefringence_at_long_wavelengths": 0.004, "birefringence_at_589_nm": 0.003, "abbe_number": 20, "onset_of_direct_absorption_at_1_per_μm_eV": 4.33, "onset_above_band_gap_eV": 0.09, "onset_of_direct_absorption_at_10_per_μm_eV": 4.42, "direct_absorption_at_589_nm_per_μm": 0, "efficiency_of_an_ideal_solar_cell_0.5_μm_thick_by_direct_absorption_percent": 0.0}, "structure": {"cell": {"a": 20.01, "b": 4.461, "c": 9.13, "beta": 105.53}, "sites": [["Cs", "2a", 0, 0, 0], ["K", "2c", 0, 0, 0.5], ["K", "4i", 0.3324, 0, 0.1716], ["In", "4i", 0.3296, 0, 0.6727], ["Cl", "4i", 0.1748, 0, 0.5871], ["Cl", "4i", 0.1754, 0, 0.0784], ["Cl", "4i", 0.4909, 0, 0.2699]], "relaxed_in": "r²SCAN+rVV10", "starting_structure": "a calculated one from the Alexandria database"}, "ground_state": {"method": "r²SCAN+rVV10", "program": "dft", "energy_above_hull_meV_per_atom": 78, "magnetic_order": "none"}, "notes_on_the_results": {"notes": ["Every transition is moved up by 0.58 eV, which makes the least direct gap 4.28 eV, as in HSE06. The band gap in HSE06 is 4.25 eV, and without phonons nothing is absorbed between the two.", "The transition across r²SCAN+rVV10's least direct gap, at the zone-boundary point k = (1, 0, −0.5), is forbidden or nearly so: its Kane energy 2|p|²/m is under 0.01 eV. The first transition at that point whose mean Kane energy is 1 eV or more lies 0.07 eV higher.", "The polarisations' onsets lie close together: their spread, from where one reaches 1 per μm to where all do, is 0.07 eV.", "Up to 11 eV, the mean ε₂, smoothed by 0.1 eV, has 6 peaks, of which the lowest in energy and the most prominent are 3.0 at 4.6 eV, 2.9 at 5.9 eV, 4.0 at 6.4 eV and 2.8 at 7.7 eV."]}, "run_times": {"this_property": ["HSE06 single point with band energies (12 atoms, 15 k-points, bands at 8 k-points): 8 s on 16 vCPUs (AMD EPYC).", "r²SCAN+rVV10 single point with independent-particle optics (12 atoms, 60 k-points, 120 bands, k·p interpolation between the k-points): 83 s on 4 vCPUs (Intel Xeon).", "r²SCAN+rVV10 single point with independent-particle optics (12 atoms, 60 k-points, 1 k-point for the optics, 33 empty bands): 54 s on 4 vCPUs (Intel Xeon).", "Together these used 11 vCPU-minutes."]}}